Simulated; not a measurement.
{"formula": "K4CeBi3S8", "space_group": "R-3m", "property": "band gap", "method": {"name": "HSE06, without phonons or spin–orbit coupling", "program": "dft", "known_error": "We have no test on such magnets, and in our tests on 44 magnetic insulators of 3d metals HSE06 missed the measured gap by 0.7 eV on average."}, "notes": ["Whether the gap is direct is left open, since the calculated cell is nearly 4 copies of a smaller one, whose bands it folds together.", "Spin–orbit coupling, which is left out, may narrow this gap.", "In our tests on 266 insulators with bismuth, it took 0.45 eV off the gap in the median, and up to 1.7.", "HSE06 with spin–orbit coupling isn't set up here for magnets.", "The remaining notes are on the crystal's structure and ground state.", "r²SCAN leaves the 4f electron of trivalent Ce at the Fermi level, which can make an insulator a metal. A partly filled 4f shell has several states in r²SCAN, and a calculation can end in one that is up to 0.1 eV per atom above the lowest.", "r²SCAN+rVV10 can choose the wrong magnetic order, or give one to a crystal that really has none."], "caution": "The crystal's structure or ground state is in some doubt; see the notes after the results.", "values": {"band_gap_eV": 2.41, "gap_type": null, "least_direct_gap_eV": null, "band_gap_with_spin_orbit_eV": null}, "structure": {"cell": {"a": 8.274, "c": 21.923}, "sites": [["K", "3a", 0, 0, 0], ["K", "9e", 0.5, 0, 0], ["Ce", "3b", 0, 0, 0.5], ["Bi", "9d", 0.5, 0, 0.5], ["S", "6c", 0, 0, 0.2381], ["S", "18h", 0.1673, 0.8327, 0.571]], "relaxed_in": "r²SCAN+rVV10", "starting_structure": "a calculated one from the Alexandria database"}, "ground_state": {"method": "r²SCAN+rVV10", "program": "dft", "energy_above_hull_meV_per_atom": 1, "band_gap_eV": 0.38, "magnetic_order": "ferromagnetic", "kind_of_order_is_decided_in_this_method": false}, "notes_on_the_results": {"notes": ["The remaining notes are on the crystal's structure and ground state.", "The magnetic order is undecided, since the lowest states are too close to rank with confidence.", "The magnetic order is in doubt, since the runs that ranked the orders may have filled the orbitals differently.", "An earlier run with moments ended about 20 meV per atom below the ground state that is given, in a state of the electrons that the final runs didn't find again. So the crystal's energy is probably too high by about that, and the differences between its magnetic orders are in doubt."]}, "run_times": {"this_property": ["HSE06 single point with band energies (16 atoms, 16 k-points, bands at 3 k-points, spin-polarised): 2.2 min on 16 vCPUs (Intel Xeon)."]}}